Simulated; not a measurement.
{"formula": "Sr2ZnSbP", "space_group": "P2_1/m", "property": "phonon spectrum", "method": {"name": "harmonic phonons by finite displacements in r²SCAN+rVV10", "program": "The DFT code for the forces and phonopy 4.13 for the interpolation, with our own scripts for the force constants and sums", "known_error": "In our tests of r²SCAN on insulators without moments, the highest optical frequency at Γ, without any longitudinal shift, was typically 1.3% from the measured one (91 crystals) and the entropy at 298 K 1.2% (62), with nine in ten within about 6 and 4%, but one soft polar mode was 30% too low."}, "notes": ["The force constants are from frozen waves at 8 distinct wavevectors, on a superlattice that is at least 8 Å across.", "The LO–TO splitting is from Born charges and ε∞ found by perturbation theory with r²SCAN.", "The optical frequencies at Γ are without the shift of the longitudinal modes.", "On a superlattice under 10 Å across the displacements may be off by 5% or more, since it has few of the long waves on which they rest.", "The sums over the modes are given whether or not the crystal survives to each temperature, and leave out anharmonicity and thermal expansion.", "An instability between the calculated wavevectors could be missed, as could a weak one to a uniform strain.", "The Debye temperature is that of a Debye spectrum with the same mean frequency, and can lie far from the usual one, which rests on the sound waves.", "The dispersion's lines are in the reciprocal axes of the conventional cell, and run from Γ up to the wave that doubles the primitive cell. A point with * is interpolated, which is least sure for the lowest branches, and can make a real mode imaginary. At ζ = 0 the longitudinal modes have their shift for that direction. On a superlattice under 10 Å across, a low mode with * can be off by half or more, as one was in our test of HfVGe.", "Wavevectors q are in the reciprocal axes of the conventional cell.", "The values leave out spin–orbit coupling.", "The remaining notes are on the crystal's structure and ground state.", "Without spin–orbit coupling, a narrow gap in r²SCAN+rVV10 of a compound of Sb, Te, Hg or Tl can be too wide as well as too narrow."], "structure": {"cell": {"a": 7.528, "b": 4.423, "c": 9.309, "beta": 106.76}, "sites": [["Sr", "2e", 0.1894, 0.25, 0.3951], ["Sr", "2e", 0.2263, 0.25, 0.9698], ["Zn", "2e", 0.5143, 0.25, 0.7379], ["Sb", "2e", 0.6901, 0.25, 0.3018], ["P", "2e", 0.8259, 0.25, 0.8234]], "relaxed_in": "r²SCAN+rVV10", "starting_structure": "a calculated one from the Alexandria database"}, "values": {"has_imaginary_modes": false, "highest_frequency_cm-1": 388, "optical_frequencies_at_gamma_cm-1": [51, 53, 62, 68, 71, 76, 82, 94, 102, 103, 104, 107, 107, 108, 114, 137, 156, 166, 166, 177, 181, 225, 228, 230, 232, 359, 373], "highest_longitudinal_frequency_at_gamma_cm-1": 388, "frequencies_at_zone_boundary_cm-1": {"q = (0, 0, 1/2)": [27, 37, 43, 44, 63, 64, 71, 73, 76, 78, 82, 92, 103, 103, 106, 106, 113, 120, 143, 148, 166, 166, 176, 181, 231, 232, 243, 246, 365, 372], "q = (1/2, 0, 0)": [28, 40, 44, 50, 59, 62, 63, 75, 83, 86, 92, 98, 104, 105, 105, 106, 110, 119, 134, 152, 166, 166, 176, 182, 223, 231, 231, 233, 380, 382], "q = (1/2, 0, 1/2)": [43, 47, 47, 55, 61, 68, 70, 73, 73, 82, 84, 96, 101, 104, 106, 108, 115, 118, 138, 144, 166, 166, 176, 182, 230, 230, 232, 237, 376, 382], "q = (1/2, 1/2, 1/2)": [48, 48, 70, 70, 75, 75, 82, 82, 91, 91, 104, 104, 109, 109, 115, 115, 122, 122, 139, 139, 166, 166, 179, 179, 214, 214, 255, 255, 361, 361], "q = (1/2, 1/2, 0)": [48, 48, 67, 67, 77, 77, 81, 81, 94, 94, 98, 98, 108, 108, 111, 111, 122, 122, 141, 141, 167, 167, 182, 182, 214, 214, 254, 254, 361, 361], "q = (0, 1/2, 1/2)": [63, 63, 71, 71, 75, 75, 82, 82, 88, 88, 106, 106, 110, 110, 117, 117, 119, 119, 132, 132, 164, 164, 180, 180, 215, 215, 257, 257, 364, 364], "q = (0, 1/2, 0)": [65, 65, 67, 67, 74, 74, 84, 84, 90, 90, 100, 100, 109, 109, 117, 117, 123, 123, 132, 132, 165, 165, 180, 180, 214, 214, 257, 257, 364, 364]}, "dispersion_cm-1": {"(ζ, 0, 0)": {"ζ = 0": [0, 0, 0, 51, 53, 62, 71, 73, 76, 82, 96, 103, 104, 107, 107, 108, 114, 120, 137, 157, 166, 166, 177, 182, 225, 228, 230, 232, 373, 388], "ζ = 1/4*": [17, 26, 44, 47, 58, 61, 62, 66, 83, 84, 97, 102, 104, 106, 106, 108, 109, 119, 135, 155, 166, 166, 177, 182, 224, 230, 231, 232, 375, 386], "ζ = 1/2": [28, 40, 44, 50, 59, 62, 63, 75, 83, 86, 92, 98, 104, 105, 105, 106, 110, 119, 134, 152, 166, 166, 176, 182, 223, 231, 231, 233, 380, 382]}, "(0, ζ, 0)": {"ζ = 0": [0, 0, 0, 51, 53, 62, 68, 71, 76, 84, 94, 102, 103, 104, 107, 107, 108, 114, 137, 156, 166, 177, 180, 181, 225, 228, 232, 260, 359, 373], "ζ = 1/4*": [46, 48, 59, 63, 64, 68, 72, 81, 85, 90, 100, 104, 105, 109, 109, 110, 115, 120, 127, 141, 165, 169, 180, 185, 219, 219, 245, 260, 360, 369], "ζ = 1/2": [65, 65, 67, 67, 74, 74, 84, 84, 90, 90, 100, 100, 109, 109, 117, 117, 123, 123, 132, 132, 165, 165, 180, 180, 214, 214, 257, 257, 364, 364]}, "(0, 0, ζ)": {"ζ = 0": [0, 0, 0, 51, 53, 62, 69, 71, 76, 82, 101, 102, 103, 104, 107, 108, 114, 114, 137, 156, 166, 166, 177, 181, 228, 230, 232, 255, 365, 373], "ζ = 1/4*": [16, 23, 33, 49, 58, 58, 70, 72, 75, 81, 94, 98, 102, 104, 106, 107, 111, 120, 139, 153, 166, 166, 177, 181, 230, 232, 234, 253, 365, 372], "ζ = 1/2": [27, 37, 43, 44, 63, 64, 71, 73, 76, 78, 82, 92, 103, 103, 106, 106, 113, 120, 143, 148, 166, 166, 176, 181, 231, 232, 243, 246, 365, 372]}}, "density_of_states": {"bin_width_cm-1": 20, "percent_of_modes": [0, 2, 8, 15, 13, 19, 8, 2, 10, 3, 3, 5, 5, 0, 0, 0, 0, 0, 6, 0]}, "mean_frequency_cm-1": 139, "mean_frequency_by_element_cm-1": {"Sr": 106, "Zn": 140, "Sb": 97, "P": 248}, "debye_temperature_of_the_mean_frequency_K": 267, "widest_gap_cm-1": 99, "branch_groups": [{"branches": 24, "range_cm-1": [0, 188], "kinetic_energy_percent": {"Sr": 48, "Sb": 25, "Zn": 23}}, {"branches": 4, "range_cm-1": [213, 260], "kinetic_energy_percent": {"P": 86, "Sr": 12}}, {"branches": 2, "range_cm-1": [359, 388], "kinetic_energy_percent": {"P": 78, "Zn": 21}}], "zero_point_energy_meV_per_atom": 25.9, "vibrational_free_energy_meV_per_atom": {"50 K": 25, "100 K": 19, "200 K": -5, "298 K": -41, "600 K": -194, "1000 K": -456}, "vibrational_entropy_J_per_K_mol_atoms": {"50 K": 6.0, "100 K": 16.0, "200 K": 30.2, "298 K": 39.5, "600 K": 56.5, "1000 K": 69.1}, "isochoric_heat_capacity_J_per_K_mol_atoms": {"50 K": 10.5, "100 K": 18.0, "200 K": 22.5, "298 K": 23.8, "600 K": 24.6, "1000 K": 24.8}, "isochoric_specific_heat_at_298_K_J_per_g_K": 0.302, "mean_on_site_force_constant_N_per_m": {"Sr": 67, "Zn": 99, "Sb": 81, "P": 126}, "rms_displacement_along_one_axis_at_298_K_Å": {"Sr": 0.113, "Zn": 0.115, "Sb": 0.108, "P": 0.104}, "rms_displacement_along_one_axis_at_0_K_Å": {"Sr": 0.046, "Zn": 0.049, "Sb": 0.042, "P": 0.053}, "rms_displacement_by_axis_at_298_K_Å": {"Sr": {"a": 0.129, "b": 0.102, "c": 0.108}, "Zn": {"a": 0.108, "b": 0.114, "c": 0.127}, "Sb": {"a": 0.114, "b": 0.092, "c": 0.12}, "P": {"a": 0.105, "b": 0.098, "c": 0.111}}}, "ground_state": {"method": "r²SCAN+rVV10", "program": "dft", "energy_above_hull_meV_per_atom": 9, "magnetic_order": "none"}, "notes_on_the_results": {"notes": ["The zone's boundary is listed only where a wave doubles the cell. The softest mode there has 35% of its kinetic energy on Sb, 34% on Sr and 22% on Zn, and moves the atoms mostly along a."]}, "run_times": {"this_property": ["r²SCAN+rVV10 single point, 83 runs: from 10 s (10 atoms, 192 k-points) to 42 s (20 atoms, 96 k-points) on 16 vCPUs (AMD EPYC), summing to 41 min.", "r²SCAN DFPT permittivity and Born charges with their ground state (10 atoms, 72 k-points, 216-point k-mesh for the density and further k-points of its own for the field's response): 2.0 min on 16 vCPUs (AMD EPYC).", "phonopy, phonon spectrum and thermal properties from given force constants (10 atoms): 2 s on 4 vCPUs (AMD EPYC).", "phonopy, phonon density of states from given force constants (10 atoms): 2 s on 4 vCPUs (AMD EPYC).", "phonopy, phonon dispersion from given force constants (10 atoms): 2 s on 4 vCPUs (AMD EPYC).", "Together these used 11 vCPU-hours."]}}